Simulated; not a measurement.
{"formula": "La2YCu9", "space_group": "R-3m", "property": "electric field gradients and quadrupole couplings", "method": {"name": "r²SCAN", "program": "dft", "known_error": "In our tests on 74 crystals, 83 quadrupole couplings of various elements lay typically 10% from the measured ones, and within 25% four times in five, though small ones can be far off."}, "notes": ["The gradients are for atoms at rest. Vzz is the tensor's principal value of largest size. A coupling is the size of eQVzz/h, for the isotope's tabulated quadrupole moment Q (Stone, IAEA, INDC(NDS)-0833, 2021). A site's number counts its element's sites in the structure's order."], "caution": "Some of these results are doubtful; see the notes after them.", "values": {"sites": {"La": {"Vzz_1e21_V_per_m2": -8.01, "asymmetry": 0.0, "isotope": "139La", "quadrupole_coupling_size_MHz": 39.9, "highest_NQR_line_MHz": 8.55}, "Y": {"Vzz_1e21_V_per_m2": 7.83, "asymmetry": 0.0}, "Cu1": {"Vzz_1e21_V_per_m2": -5.1, "asymmetry": 0.0, "Vzz_axis": "along c", "isotope": "63Cu", "quadrupole_coupling_size_MHz": 27.1, "highest_NQR_line_MHz": 13.6}, "Cu2": {"Vzz_1e21_V_per_m2": -3.06, "asymmetry": 0.0, "Vzz_axis": "along c", "isotope": "63Cu", "quadrupole_coupling_size_MHz": 16.3, "highest_NQR_line_MHz": 8.14}, "Cu3": {"Vzz_1e21_V_per_m2": 3.98, "asymmetry": 0.9, "Vzz_axis": "at right angles to c", "isotope": "63Cu", "quadrupole_coupling_size_MHz": 21.2, "highest_NQR_line_MHz": 11.9}}}, "structure": {"cell": {"a": 5.156, "c": 25.536}, "sites": [["La", "6c", 0, 0, 0.1423], ["Y", "3a", 0, 0, 0], ["Cu", "3b", 0, 0, 0.5], ["Cu", "6c", 0, 0, 0.3312], ["Cu", "18h", 0.1634, 0.8366, 0.4113]], "relaxed_in": "r²SCAN", "starting_structure": "a calculated one from the Alexandria database"}, "ground_state": {"method": "r²SCAN", "program": "dft", "energy_above_hull_meV_per_atom": 67, "magnetic_order": "none"}, "notes_on_the_results": {"notes": ["By Löwdin's projections, Cu1's d orbitals hold 9.70 electrons, and dxy + dx²−y² − (dxz + dyz)/2 − dz² is −0.02, with z along the axis of Vzz; Cu2's d orbitals hold 9.75 electrons, and dxy + dx²−y² − (dxz + dyz)/2 − dz² is 0.00, with z along the axis of Vzz; Cu3's d orbitals hold 9.73 electrons, and dxy + dx²−y² − (dxz + dyz)/2 − dz² is +0.02, with z along the axis of Vzz. These counts move charge from anions to cations, so they compare only between sites with like neighbours, and to about 0.03 electron. A positive imbalance makes Vzz more positive, but uneven p orbitals, which aren't counted, often outweigh it.", "At La and Y, a coarser mesh of k-points may change the gradient by up to a quarter, or by 0.04 × 10²¹ V/m² where it is small.", "Where the asymmetry is near 1, Vzz's sign and axis say little."]}, "run_times": {"this_property": ["r²SCAN single point with electric field gradients (12 atoms, 1,323 k-points): 31 s on 16 vCPUs (Intel Xeon).", "r²SCAN single point with electric field gradients (12 atoms, 500 k-points): 63 s on 4 vCPUs (Intel Xeon).", "r²SCAN single point (12 atoms, 500 k-points): 77 s on 4 vCPUs (Intel Xeon).", "Together these used 18 vCPU-minutes."]}}